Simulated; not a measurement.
{"fragment": "HI", "formula": "HI", "face": "Mo(110)", "about": "Part of a network of reactions for the thermal atomic layer deposition of Mo on itself. The slab was cut from the crystal at rev-vdW-DF2's lattice (a = 3.149 Å), and is 6.7 Å thick, with its lowest 50% of atoms held. In rev-vdW-DF2's tests of this slab with Cl, CO and an adatom, a finer k-mesh than the energies' moved an energy of adsorption by up to 0.03 eV (1.5%), a wider cell (where the site was the same) by 0.02 eV (0.8%), and more held layers by 0.02 eV (0.9%), where the percentages are of those energies' mean size. ", "method": "Plane-wave PAW DFT. rev-vdW-DF2 made the structures and vibrations, from starts that learned potentials proposed, and r²SCAN+rVV10, optB88-vdW and RPBE are single points on those structures. optB88-vdW is close kin to rev-vdW-DF2, so their agreement shows little, and RPBE has no dispersion, so it binds large fragments too weakly. A star marks what is adsorbed. Each fragment is alone in its cell on a clean face, where a film that grows is crowded and rough. Energies are electronic, with no zero-point energy unless they say so. The slab is Mo64, with its lowest 32 atoms held, in a cell of 1.12 nm² by 25 Å, with a dipole correction. Its k-mesh is 2×2 shifted for structures and 3×3 for energies, which are extrapolated from a Gaussian smearing of 0.2 eV. Each energy had a search for lower electronic states. rev-vdW-DF2's also tested for a magnet, and the other methods have spin only where it found one. Free molecules and solids were relaxed in rev-vdW-DF2 too, in cells and meshes of their own, and each method has one cutoff for them and the slab. Atoms count as bonded within 1.22 times the sum of their covalent radii plus 0.1 Å, and hollows of different stacking aren't told apart. Wavenumbers are with the slab held still, so by the reduced mass the stretch of a bond to one of its atoms is too low, by up to about half where that atom is much the lighter.", "search": "The learned potential PET-MAD relaxed 32 starts, which were made by docking it at random sites. It then tried 16 changes to the lowest. Another learned potential relaxed 48 more starts. DFT relaxed 5 of the proposed structures.", "known_errors": ["Against 9 binding energies of H, O and small molecules on Ru, Rh and Ir, derived from measurements, the mean absolute error was 0.33 eV (29% of the mean size) in rev-vdW-DF2, 0.49 (43%) in r²SCAN+rVV10, 0.33 (29%) in optB88-vdW and 0.29 (25%) in RPBE. In rev-vdW-DF2, all of them were too strong. RPBE's error is mostly that of NH₃ and two alkanes, which it binds too weakly or not at all. In rev-vdW-DF2, 7 differences between them of over 0.2 eV (0.61 on average) were 25% off, and 100% had the right sign. So rev-vdW-DF2 missed our pass mark (0.2 eV and 25%, with differences under 50% off and 85% right in sign). Trends between faces are barely tested. No measured case had a halogen, a precursor or a large ligand, or was on Mo or a compound.", "A random 75 early fragments were searched again, about three times as hard and from another seed. In rev-vdW-DF2 that found a state over 0.1 eV lower (3% of a mean formation energy) in 6 of them, by at most 0.8 eV. The larger ones among them had had about 50 to 65 starts on PET-MAD, where later ones have 112."], "first_starts_that_became_something_else_on_PET-MAD": {"H* + I*": 29}, "adsorption_energy_eV": {"reaction": "HI(g) → HI*", "rev-vdW-DF2": -0.91, "r²SCAN+rVV10": -1.01, "optB88-vdW": -0.89, "RPBE": -0.32, "range": "0.69 eV, 88% of their mean size (0.12 eV without RPBE)", "signs": "agree"}, "desorption": {"about": "Whole, by detailed balance with an ideal gas, assuming that every collision sticks with no barrier, on 15 sites a nm². It may react sooner. The adsorbate's atoms vibrate harmonically on a rigid slab, with imaginary modes and those under 50 cm⁻¹ raised to that, which understates the entropy of what is loosely bound.", "°C": [200, 300, 400], "rev-vdW-DF2_zero_point_change_on_adsorbing_eV": 0.02, "free_energy_of_adsorption_at_10_Pa_eV": {"rev-vdW-DF2": [0.18, 0.4, 0.63], "r²SCAN+rVV10": [0.09, 0.31, 0.53], "optB88-vdW": [0.21, 0.43, 0.65], "RPBE": [0.78, 1.0, 1.22]}, "log10_rate_constant_per_s": {"rev-vdW-DF2": [5.8, 7.4, 8.5], "r²SCAN+rVV10": [4.8, 6.6, 7.8], "optB88-vdW": [6.1, 7.6, 8.7], "RPBE": [12.1, 12.6, 12.9], "range": [7.3, 6.0, 5.1], "range_without_RPBE": [1.3, 1.0, 0.9]}}, "in_rev-vdW-DF2": {"bonded": "I to 2 Mo", "bonds_to_the_slab_Å": {"I1–Mo(s)": [2.81, 2.83]}, "own_bonds_Å": {"I1–H2": 1.73}, "bader_charge_e": -0.1, "bader_charges_e": {"I1": 0.01, "H2": -0.11}, "work_function_eV": {"clean": 4.84, "with_it": 4.39}, "d_band_centre_of_the_bonded_atoms_when_clean_eV": -0.21, "largest_move_of_a_slab_atom_Å": 0.08, "wavenumbers_cm-1": "33 63 105 339 412 1558", "structure_Å": "I1 0.00 0.00 2.48; H2 -0.02 1.54 3.27; Mo(s) -1.44 0.27 0.05; Mo(s) 1.39 0.20 0.05"}, "doubts": ["Some of these results are doubtful; see the notes after them."], "notes_on_the_results": {"doubts": ["In DFT 1 of its 5 starts didn't stay whole, and the lowest of those became H* + I*, so this minimum may be a high and short-lived one, whose energy is no guide to how strongly the face binds it."]}, "run_times": ["a search for a fragment's poses with the learned potential PET-MAD (66 atoms): 102 s on 16 vCPUs (AMD EPYC).", "relaxations with a learned potential, and not DFT (66 atoms): 5 s on one shared H100.", "rev-vdW-DF2 relaxation of a slab, 6 runs (64 to 66 atoms): 29 to 259 s each on 16 vCPUs (AMD EPYC).", "rev-vdW-DF2 single point on a slab, with a search for lower electronic states, 3 runs (64 to 66 atoms): 20 to 347 s each on 16 vCPUs (AMD EPYC).", "r²SCAN+rVV10 single point on a slab, with a search for lower electronic states, 2 runs (64 to 66 atoms): 166 to 179 s each on 16 vCPUs (AMD EPYC).", "optB88-vdW single point on a slab, with a search for lower electronic states, 2 runs (64 to 66 atoms): 41 to 62 s each on 16 vCPUs (AMD EPYC).", "RPBE single point on a slab, with a search for lower electronic states, 2 runs (64 to 66 atoms): 45 to 50 s each on 16 vCPUs (AMD EPYC).", "rev-vdW-DF2 force constants of an adsorbate by finite differences in the DFT code (66 atoms): 205 s on 16 vCPUs (AMD EPYC)."]}